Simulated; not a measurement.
{"material": "amorphous Si₅₉Ca₁₈P₁₇Al₆ oxide", "nominal_atomic_percent": {"Al": 2.09, "Ca": 6.26, "O": 65.22, "P": 5.91, "Si": 20.52}, "how_its_cells_were_made": "The learned potential PET-MAD-S 1.6 cooled 6 melts of about 101 atoms (starting temperature 3700 to 4400 K) at 82 to 97 K/ps, with its pressure corrected to DFT's, to 45% of their starting temperature, and then to 300 K in a few ps. VASP, in r²SCAN+rVV10 without spin, then relaxed each glass's atoms and volume at 0 K. Springs kept the hot anions from pairing. So fast a quench leaves more disorder than a real glass has, and the composition may really crystallise or unmix.", "cell": "Number 5 of 6. One cell's values scatter about the glass's.", "atoms_in_the_cell": {"Al": 2, "Ca": 6, "O": 66, "P": 6, "Si": 21}, "structure": {"method": "A learned potential's quench, last relaxed in r²SCAN+rVV10 by our DFT code.", "cubic_cell_side_angstrom": 11.072, "positions_angstrom": {"Al": [[2.59, 0.5, 0.28], [0.67, 3.07, 10.64]], "Ca": [[4.53, 3.54, 0.49], [3.82, 5.66, 6.55], [3.64, 8.64, 10.1], [8.67, 2.5, 9.12], [7.75, 8.3, 9.82], [3.79, 6.83, 3.22]], "O": [[3.83, 9.04, 1.62], [0.95, 0.32, 8.8], [8.04, 4.52, 8.55], [5.75, 8.53, 11.04], [10.29, 10.99, 10.75], [2.4, 8.32, 8.33], [7.63, 6.29, 6.73], [0.24, 3.7, 5.37], [5.15, 4.02, 7.37], [6.92, 2.13, 7.66], [3.79, 10.1, 6.51], [8.47, 0.36, 5.76], [7.67, 9.84, 3.84], [8.55, 9.14, 0.53], [2.71, 0.33, 2.01], [2.8, 4.98, 4.51], [3.39, 7.82, 5.33], [6.14, 2.23, 1.07], [1.74, 10.09, 10.86], [4.61, 1.64, 6.78], [6.78, 0.51, 10.32], [9.77, 5.15, 6.87], [0.88, 6.46, 9.36], [10.6, 8.65, 4.48], [6.51, 7.99, 5.31], [7.29, 1.46, 3.83], [1.53, 9.02, 2.81], [1.62, 9.6, 5.62], [4.99, 2.22, 9.19], [10.07, 3.25, 0.18], [0.28, 7.66, 6.92], [1.57, 4.67, 10.94], [9.89, 5.58, 4.23], [9.25, 2.87, 2.68], [11.02, 8.92, 9.25], [10.98, 1.09, 5.01], [5.99, 10.89, 5.52], [5.41, 10.77, 8.28], [0.18, 2.92, 9.0], [3.54, 9.99, 4.08], [10.45, 10.08, 6.65], [4.69, 3.28, 3.76], [1.54, 1.95, 6.84], [7.35, 8.68, 7.58], [1.98, 2.05, 11.01], [5.44, 5.6, 4.52], [9.11, 6.78, 8.73], [2.12, 6.4, 1.89], [9.05, 5.32, 1.72], [7.03, 4.03, 3.37], [2.56, 4.78, 8.54], [5.18, 5.1, 2.09], [8.73, 3.35, 5.19], [5.35, 7.15, 7.38], [10.52, 7.4, 2.3], [5.87, 8.26, 2.76], [3.29, 6.38, 10.37], [8.38, 0.64, 1.27], [4.12, 0.14, 10.54], [10.33, 10.12, 2.22], [2.77, 3.79, 2.11], [5.98, 10.66, 1.65], [8.13, 7.23, 3.36], [0.31, 4.3, 2.1], [10.07, 1.43, 7.45], [2.22, 2.33, 4.3]], "P": [[8.64, 5.69, 7.83], [5.59, 4.56, 3.45], [2.18, 5.64, 9.69], [3.11, 9.28, 5.4], [6.66, 7.59, 6.83], [5.5, 2.63, 7.69]], "Si": [[0.99, 2.28, 5.33], [9.99, 0.46, 6.15], [9.9, 4.47, 5.39], [5.32, 0.63, 9.61], [0.44, 10.31, 9.92], [6.81, 0.8, 0.92], [5.5, 9.14, 1.41], [0.53, 1.68, 8.07], [11.0, 8.82, 2.9], [9.35, 10.42, 0.93], [0.9, 7.86, 8.45], [9.41, 6.39, 2.9], [5.02, 0.06, 6.76], [7.08, 8.32, 3.83], [3.05, 3.62, 3.75], [0.17, 8.9, 5.92], [1.7, 4.95, 1.6], [9.88, 3.92, 1.63], [8.07, 2.86, 3.78], [7.33, 0.09, 4.69], [2.83, 9.94, 2.57]]}}, "density": {"method": "The volume that VASP's r²SCAN+rVV10 gave after the learned potential's quench.", "known_error": "It was 4% from the measured density (root mean square) in 45 oxide glasses and dense films.", "g_per_cm3": 2.6}, "thermal_conductivity": {"method": "Calculated by the harmonic theory of Allen and Feldman, in r²SCAN+rVV10 without spin, by our plane-wave PAW DFT code. That relaxed the cell's atoms again at its volume, to 0.003 eV/Å, and found its force constants by perturbation theory, at 500 eV and Γ. They were interpolated to 4×4×4 wavevectors, with the long-ranged forces of the Born charges. A mode's diffusivity sums its couplings to the others by the heat flux, and we gave that sum's delta function a Gaussian's standard deviation of 1.4 meV, which is four spacings of the lower half of the modes. The modes have Bose–Einstein statistics, and the structure is frozen at every temperature. Anharmonicity, the long free paths of sound waves, any electrons' heat and a film's interfaces are left out.", "known_error": "It usually reads low, and it failed its check on films. For about 55 bulk oxide glasses at room temperature, it gave a median 0.8 of the measured value, and 0.65 to 1.1 for eight in ten. About a quarter of those were measured as diffusivities, which we multiplied by our own heat capacities. For 19 oxide and nitride films the median was 0.8 too, but that range was 0.5 to 1.6, and it predicted the changes between one laboratory's films no better than assuming none. In–Zn and In–Ga–Zn oxides read 0.45 to 0.75, and no oxide of Hf or Zr could be checked. Other temperatures are nearly unchecked, and the cold values can be much lower still, as Si₃N₄'s was at 100 K.", "at_300_k_w_per_m_k": 0.805, "along_x_y_and_z_at_300_k_w_per_m_k": [0.852, 0.722, 0.842], "by_temperature_w_per_m_k": {"100 K": 0.413, "150 K": 0.565, "200 K": 0.671, "250 K": 0.747, "300 K": 0.805, "400 K": 0.886, "500 K": 0.937, "600 K": 0.971}}, "dielectric_response": {"method": "Perturbation theory in r²SCAN+rVV10 by our DFT code, on a shifted 2×2×2 mesh, with the ions' part from the harmonic modes at Γ. One soft mode can dominate that part in a cell.", "known_error": "These weren't themselves checked against measurements. In 356 oxide cells both constants were a median 2% above those of a method in VASP, whose static constant erred by about 25% against measured oxides. That one was 1.6 to 1.8 times too high for five of nine films with much La or Zr, and only 0.4 to 0.6 of the four highest measured constants, those of Nb₂O₅, SrTa₂O₆, LaLuO₃ and a bismuth borate.", "electronic_dielectric_constant": 2.42, "static_dielectric_constant": 6.1, "mean_born_charges_e": {"Al": 2.62, "Ca": 2.4, "O": -1.63, "P": 3.4, "Si": 3.22}}, "run_times": ["r²SCAN+rVV10 relaxation, perturbation theory with a field and Allen–Feldman sums in our DFT code (101 atoms): 441 s on 16 vCPUs (AMD EPYC)."]}